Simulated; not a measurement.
{"formula": "Tl2SrNpS4", "space_group": "P2/m", "property": "electric field gradients and quadrupole couplings", "method": {"name": "r²SCAN+rVV10", "program": "dft", "known_error": "In our tests on 74 crystals, none a known magnet or with a U, 83 quadrupole couplings lay typically 10% from the measured ones, but small ones can be far off, and in four salts with nearly degenerate d orbitals Fe's Mössbauer splittings were mostly 1.6 to 3 times too large."}, "notes": ["The gradients are for atoms at rest. Vzz is the tensor's principal value of largest size. A coupling is the size of eQVzz/h, for the isotope's tabulated quadrupole moment Q (Stone, IAEA, INDC(NDS)-0833, 2021). A site's number counts its element's sites in the structure's order.", "Spin–orbit coupling is left out, which can move the gradients at and beside Tl and Np. In our tests it moved some heavy elements' by next to nothing, and Bi's in Bi₂Se₃ by over half.", "We haven't compared a gradient at Tl1 and Tl2 with measurement, so the known error doesn't cover it.", "The gradients are those of the magnetic state, whose order, uneven filling of the orbitals or slight distortion can give a site a gradient or an asymmetry that the structure's symmetry forbids. Where it makes a site's atoms differ, the largest is given. An NQR line leaves out the hyperfine field of that order, which would split it.", "The remaining notes are on the crystal's structure and ground state.", "A partly filled 5f shell has several states in r²SCAN, and a calculation can end in one that is up to 0.1 eV per atom above the lowest, with another gap and another ranking of the magnetic orders.", "The ground state's moments on neptunium are the spins alone, without the orbital moments that spin–orbit coupling brings. The real moments on neptunium, and their order, may be quite different, or they may vanish.", "r²SCAN puts the filled 5f levels of neptunium too high and the empty ones too low, so the real gap may be much wider than r²SCAN's.", "r²SCAN+rVV10 can choose the wrong magnetic order, or give one to a crystal that really has none."], "values": {"sites": {"Tl1": {"Vzz_1e21_V_per_m2": -4.98, "asymmetry": 0.1}, "Tl2": {"Vzz_1e21_V_per_m2": -6.9, "asymmetry": 0.34}, "Sr": {"Vzz_1e21_V_per_m2": 3.69, "asymmetry": 0.72, "isotope": "87Sr", "quadrupole_coupling_size_MHz": 27.2, "highest_NQR_line_MHz": 4.34}, "Np": {"Vzz_1e21_V_per_m2": null}, "S1": {"Vzz_1e21_V_per_m2": 2.04, "asymmetry": 0.4, "Vzz_axis": "at 27° to its shortest bond (to Np)", "isotope": "33S", "quadrupole_coupling_size_MHz": 3.42, "highest_NQR_line_MHz": 1.76}, "S2": {"Vzz_1e21_V_per_m2": -2.0, "asymmetry": 0.47, "Vzz_axis": "towards a neighbouring Sr", "isotope": "33S", "quadrupole_coupling_size_MHz": 3.36, "highest_NQR_line_MHz": 1.74}}}, "structure": {"cell": {"a": 7.21, "b": 4.143, "c": 7.751, "beta": 107.84}, "sites": [["Tl", "1a", 0, 0, 0], ["Tl", "1e", 0.5, 0.5, 0], ["Sr", "1f", 0, 0.5, 0.5], ["Np", "1g", 0.5, 0, 0.5], ["S", "2m", 0.2654, 0, 0.7061], ["S", "2n", 0.2863, 0.5, 0.2972]], "relaxed_in": "r²SCAN+rVV10", "starting_structure": "a calculated one from the Alexandria database"}, "ground_state": {"method": "r²SCAN+rVV10", "program": "dft", "energy_above_hull_meV_per_atom": 34, "magnetic_order": "antiferromagnetic"}, "notes_on_the_results": {"notes": ["In 10²¹ V/m², Vzz comes out as +14.4 (asymmetry 0.47) at Np. That isn't given as a value, since the f shell may be partly filled, and this calculation can't be relied on for which of its orbitals are filled.", "By Löwdin's projections, S1's p orbital along the axis of Vzz holds 1.49 electrons, and the two across it 1.57 each on average; S2's p orbital along the axis of Vzz holds 1.58 electrons, and the two across it 1.51 each on average. These counts move charge from anions to cations, so they compare only between sites with like neighbours, and to about 0.03 electron. In our tests an imbalance of under 0.2 electron followed the gradient poorly."]}, "run_times": {"this_property": ["r²SCAN+rVV10 single point with electric field gradients (16 atoms, 100 k-points, spin-polarised): 2.2 min on 16 vCPUs (Intel Xeon).", "r²SCAN+rVV10 single point (16 atoms, 100 k-points, spin-polarised): 1.9 min on 16 vCPUs (Intel Xeon).", "Together these used 66 vCPU-minutes."]}}